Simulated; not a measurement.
{"formula": "AgCd2AlS4", "space_group": "I-42m", "property": "relaxed structure and formation energy", "method": {"name": "r²SCAN", "program": "dft", "known_error": "On compounds other than oxides and halides in our tests, it missed measured formation enthalpies by 0.06 eV per atom and volumes by 1.6% on average. Its competing phases and elements may have used any of our builds. Put on one zero, their energies agreed within 0.13 meV per atom in nine of ten, but about one magnetic run in fifty ended in another state."}, "notes": ["A learned potential took the relaxation's first steps, and DFT finished it. No distortion of lower symmetry was looked for, except any that an order of spins or orbitals brings, so the crystal may be unstable against one.", "The hull is built from a list of measured and predicted phases of these elements, in the same method. Most of those were relaxed by a learned potential and then loosely by DFT, which in a few left the potential's cell as it was.", "In our tests the cohesive energies of 22 transition metals missed by 0.4 eV per atom on average, and a compound carries its elements' errors in proportion.", "Our list of phases has no other structure of this formula, so none was compared.", "r²SCAN puts Cu's and Ag's filled d levels too high, so such a compound's gap is typically 0.6 to 1.1 eV too narrow, and can close."], "values": {"formation_energy_eV_per_atom": -0.861, "energy_above_hull_meV_per_atom": 0, "cohesive_energy_eV_per_atom": 3.41, "band_gap_eV": 1.8, "gap_is_direct": false, "least_direct_gap_eV": 1.86, "density_g_per_cm3": 4.35, "volume_Å3_per_atom": 23.26, "magnetic_order": "none", "dimensions_of_bonding": 3, "is_polar": false, "nearest_neighbours_Å": {"Al–S": 2.26, "Cd–S": 2.54, "Ag–S": 2.58}, "neighbours": {"Ag": "4 S at 2.58 Å [AgS₄ tetrahedron, angles 104 to 121°]", "Cd": "4 S at 2.54 Å [CdS₄ tetrahedron]", "Al": "4 S at 2.26 Å [AlS₄ tetrahedron]", "S": "1 Al at 2.26 Å, 2 Cd at 2.54 Å and 1 Ag at 2.58 Å"}, "lowest_mixture_of_other_formulas": [{"formula": "CdS", "space_group": "P6_3mc", "share_of_atoms": 0.5, "formation_energy_eV_per_atom": -0.81, "structure_is_from": "the Materials Project"}, {"formula": "AgAlS2", "space_group": "I-42d", "share_of_atoms": 0.5, "formation_energy_eV_per_atom": -0.913, "structure_is_from": "the Materials Project"}], "energy_above_that_mixture_meV_per_atom": 0}, "structure": {"cell": {"a": 5.818, "c": 10.997}, "sites": [["Ag", "2a", 0, 0, 0], ["Cd", "4d", 0, 0.5, 0.25], ["Al", "2b", 0, 0, 0.5], ["S", "8i", 0.2271, 0.2271, 0.3843]], "relaxed_in": "r²SCAN", "before_relaxation": {"source": "a calculated one, made by putting other elements into a structure from the Materials Project or the Crystallography Open Database and relaxing it with the learned potential PET-OMat", "space_group": "I-42m", "cell": {"a": 5.848, "c": 11.146}, "sites": [["Ag", "2a", 0, 0, 0], ["Cd", "4d", 0, 0.5, 0.25], ["Al", "2b", 0, 0, 0.5], ["S", "8i", 0.2277, 0.2277, 0.3849]]}}, "notes_on_the_results": {"notes": ["Through its 4 S, Ag shares corners with 8 Cd and 4 Al. Through its 4 S, Cd shares corners with 4 Ag, 4 Cd (Cd–S–Cd 108°) and 4 Al. Through its 4 S, Al shares corners with 4 Ag and 8 Cd.", "The formation energy is relative to fcc Ag, hcp Cd, fcc Al and orthorhombic S₈.", "The relaxed crystal is itself among the listed phases, one from Alexandria.", "No moments survive from a start with parallel spins.", "The band gap is indirect, from a point near k = (0.56, 0, 0) to Γ. The least direct gap lies at Γ. Here k is in the reciprocal axes of the conventional cell."]}, "run_times": {"relaxation_and_ground_state": ["The learned potential PET-MAD, first guess at the structure, which DFT may not use (8 atoms): 18 s on 4 vCPUs (Intel Xeon).", "r²SCAN single point, 2 runs (8 atoms): 8 s (75 k-points, spin-polarised) and 8 s (200 k-points) on 4 vCPUs (AMD EPYC).", "r²SCAN relaxation (8 atoms, 75 k-points, 5 steps): 7 s on 4 vCPUs (AMD EPYC).", "r²SCAN single point with band energies, 2 runs (8 atoms, 75 k-points): 7 s (bands at 21 k-points) and 9 s (bands at 39 k-points) on 4 vCPUs (AMD EPYC).", "Together these used 3.8 vCPU-minutes."]}}